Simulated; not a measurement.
{"formula": "C10H10N2O8", "space_group": "P-1", "property": "electric field gradients and quadrupole couplings", "method": {"name": "r²SCAN+rVV10", "program": "dft", "known_error": "In our tests on 74 crystals, 83 quadrupole couplings of various elements lay typically 10% from the measured ones, and within 25% four times in five, though small ones can be far off."}, "notes": ["The gradients are for atoms at rest. Vzz is the tensor's principal value of largest size. A coupling is the size of eQVzz/h, for the isotope's tabulated quadrupole moment Q (Stone, IAEA, INDC(NDS)-0833, 2021). A site's number counts its element's sites in the structure's order.", "Our tests had no ²H, and no ¹⁴N in a molecule. Where water or a CH₃, NH₃ or NH₄ group turns, a measured coupling is an average, and can be far smaller.", "The remaining notes are on the crystal's structure and ground state.", "In a crystal of molecules, the gap in r²SCAN+rVV10 was typically 35 to 45% narrower than by G₀W₀ in our tests."], "caution": "Some of these results are doubtful; see the notes after them.", "values": {"sites": {"C1": {"Vzz_1e21_V_per_m2": 2.32, "asymmetry": 0.34}, "C2": {"Vzz_1e21_V_per_m2": 2.95, "asymmetry": 0.32}, "C3": {"Vzz_1e21_V_per_m2": 3.7, "asymmetry": 0.65}, "C4": {"Vzz_1e21_V_per_m2": 2.62, "asymmetry": 0.74}, "C5": {"Vzz_1e21_V_per_m2": 3.26, "asymmetry": 0.31}, "C6": {"Vzz_1e21_V_per_m2": 3.41, "asymmetry": 0.12}, "C7": {"Vzz_1e21_V_per_m2": 2.63, "asymmetry": 0.37}, "C8": {"Vzz_1e21_V_per_m2": 2.37, "asymmetry": 0.39}, "C9": {"Vzz_1e21_V_per_m2": -2.28, "asymmetry": 0.56}, "C10": {"Vzz_1e21_V_per_m2": 3.44, "asymmetry": 0.73}, "H1": {"Vzz_1e21_V_per_m2": 2.3, "asymmetry": 0.11, "isotope": "2H", "quadrupole_coupling_size_MHz": 0.159, "highest_NQR_line_MHz": 0.123}, "H2": {"Vzz_1e21_V_per_m2": 2.78, "asymmetry": 0.07, "isotope": "2H", "quadrupole_coupling_size_MHz": 0.192, "highest_NQR_line_MHz": 0.147}, "H3": {"Vzz_1e21_V_per_m2": 2.86, "asymmetry": 0.04, "isotope": "2H", "quadrupole_coupling_size_MHz": 0.198, "highest_NQR_line_MHz": 0.15}, "H4": {"Vzz_1e21_V_per_m2": 3.44, "asymmetry": 0.15, "isotope": "2H", "quadrupole_coupling_size_MHz": 0.238, "highest_NQR_line_MHz": 0.187}, "H5": {"Vzz_1e21_V_per_m2": 2.07, "asymmetry": 0.25, "isotope": "2H", "quadrupole_coupling_size_MHz": 0.143, "highest_NQR_line_MHz": 0.116}, "H6": {"Vzz_1e21_V_per_m2": 3.96, "asymmetry": 0.1, "isotope": "2H", "quadrupole_coupling_size_MHz": 0.274, "highest_NQR_line_MHz": 0.212}, "H7": {"Vzz_1e21_V_per_m2": 3.52, "asymmetry": 0.14, "isotope": "2H", "quadrupole_coupling_size_MHz": 0.244, "highest_NQR_line_MHz": 0.191}, "H8": {"Vzz_1e21_V_per_m2": 2.32, "asymmetry": 0.19, "isotope": "2H", "quadrupole_coupling_size_MHz": 0.16, "highest_NQR_line_MHz": 0.128}, "H9": {"Vzz_1e21_V_per_m2": 4.17, "asymmetry": 0.12, "isotope": "2H", "quadrupole_coupling_size_MHz": 0.288, "highest_NQR_line_MHz": 0.224}, "H10": {"Vzz_1e21_V_per_m2": 2.05, "asymmetry": 0.18, "isotope": "2H", "quadrupole_coupling_size_MHz": 0.142, "highest_NQR_line_MHz": 0.113}, "O1": {"Vzz_1e21_V_per_m2": 12.1, "asymmetry": 0.82, "isotope": "17O", "quadrupole_coupling_size_MHz": 7.5, "highest_NQR_line_MHz": 2.04}, "O2": {"Vzz_1e21_V_per_m2": 12.3, "asymmetry": 0.33, "isotope": "17O", "quadrupole_coupling_size_MHz": 7.62, "highest_NQR_line_MHz": 2.24}, "O3": {"Vzz_1e21_V_per_m2": -13.4, "asymmetry": 0.22, "isotope": "17O", "quadrupole_coupling_size_MHz": 8.27, "highest_NQR_line_MHz": 2.46}, "O4": {"Vzz_1e21_V_per_m2": -14.5, "asymmetry": 0.76, "isotope": "17O", "quadrupole_coupling_size_MHz": 8.99, "highest_NQR_line_MHz": 2.48}, "O5": {"Vzz_1e21_V_per_m2": -13.8, "asymmetry": 0.78, "isotope": "17O", "quadrupole_coupling_size_MHz": 8.57, "highest_NQR_line_MHz": 2.35}, "O6": {"Vzz_1e21_V_per_m2": -14.6, "asymmetry": 0.11, "isotope": "17O", "quadrupole_coupling_size_MHz": 9.05, "highest_NQR_line_MHz": 2.71}, "O7": {"Vzz_1e21_V_per_m2": 14.5, "asymmetry": 0.4, "isotope": "17O", "quadrupole_coupling_size_MHz": 8.99, "highest_NQR_line_MHz": 2.62}, "O8": {"Vzz_1e21_V_per_m2": 12.2, "asymmetry": 0.24, "isotope": "17O", "quadrupole_coupling_size_MHz": 7.55, "highest_NQR_line_MHz": 2.24}, "N1": {"Vzz_1e21_V_per_m2": 7.43, "asymmetry": 0.68, "Vzz_axis": "towards a neighbouring N", "isotope": "14N", "quadrupole_coupling_size_MHz": 3.67, "highest_NQR_line_MHz": 3.38}, "N2": {"Vzz_1e21_V_per_m2": 8.25, "asymmetry": 0.79, "Vzz_axis": "at 48° to its shortest bond (to C)", "isotope": "14N", "quadrupole_coupling_size_MHz": 4.08, "highest_NQR_line_MHz": 3.87}}}, "structure": {"cell": {"a": 6.203, "b": 9.399, "c": 9.627, "alpha": 82.76, "beta": 87.32, "gamma": 71.97}, "sites": [["C", "2i", 0.0298, 0.2526, 0.485], ["C", "2i", 0.0483, 0.7359, 0.7994], ["C", "2i", 0.0749, 0.7322, 0.9538], ["C", "2i", 0.0821, 0.2457, 0.6318], ["C", "2i", 0.0972, 0.3358, 0.2419], ["C", "2i", 0.1233, 0.8149, 0.5579], ["C", "2i", 0.1373, 0.3297, 0.3843], ["C", "2i", 0.1634, 0.8089, 0.6993], ["C", "2i", 0.2925, 0.3996, 0.4316], ["C", "2i", 0.3296, 0.8755, 0.7501], ["H", "2i", 0.0474, 0.1607, 0.8907], ["H", "2i", 0.1819, 0.395, 0.1653], ["H", "2i", 0.2106, 0.872, 0.481], ["H", "2i", 0.2326, 0.8896, 0.2409], ["H", "2i", 0.2693, 0.3232, 0.7629], ["H", "2i", 0.3051, 0.9943, 0.1227], ["H", "2i", 0.3126, 0.4538, 0.9457], ["H", "2i", 0.4933, 0.5202, 0.3757], ["H", "2i", 0.4737, 0.2884, 0.956], ["H", "2i", 0.5278, 0.9907, 0.6986], ["O", "2i", 0.001, 0.1749, 0.7291], ["O", "2i", 0.06, 0.1476, 0.9964], ["O", "2i", 0.1972, 0.6228, 0.0247], ["O", "2i", 0.3336, 0.355, 0.9153], ["O", "2i", 0.3567, 0.9299, 0.2093], ["O", "2i", 0.3704, 0.865, 0.8746], ["O", "2i", 0.3914, 0.4708, 0.3347], ["O", "2i", 0.4289, 0.9429, 0.6504], ["N", "2i", 0.2269, 0.3191, 0.6595], ["N", "2i", 0.3346, 0.3938, 0.5639]], "relaxed_in": "r²SCAN+rVV10", "starting_structure": "a measured one from the Crystallography Open Database"}, "ground_state": {"method": "r²SCAN+rVV10", "program": "dft", "energy_above_hull_meV_per_atom": 169, "magnetic_order": "none"}, "notes_on_the_results": {"notes": ["By Löwdin's projections, N1's p orbital along the axis of Vzz holds 1.06 electrons, and the two across it 1.42 each on average; N2's p orbital along the axis of Vzz holds 1.01 electrons, and the two across it 1.41 each on average. These counts move charge from anions to cations, so they compare only between sites with like neighbours, and to about 0.03 electron. In our tests such counts followed large changes of a gradient, but not always those of about 10%.", "Where the asymmetry is near 1, Vzz's sign and axis say little."]}, "run_times": {"this_property": ["r²SCAN+rVV10 single point with electric field gradients (60 atoms, 84 k-points): 32 s on 16 vCPUs (Intel Xeon).", "r²SCAN+rVV10 single point (60 atoms, 84 k-points): 23 s on 16 vCPUs (AMD EPYC).", "Together these used 15 vCPU-minutes."]}}